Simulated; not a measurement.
{"material": "amorphous Zn₆₉Ga₂₀Sn₁₁ oxide", "family": "amorphous oxide semiconductors", "design": {"base": "Zn", "second": "Sn", "second_percent": 11, "third": "Ga", "third_percent": 20, "fourth": null, "fourth_percent": 0}, "nominal_atomic_percent": {"Ga": 9.05, "O": 54.75, "Sn": 4.98, "Zn": 31.22}, "method": "One cell of this glass, which learned potentials quenched from the melt and DFT then relaxed. One cell's values scatter about the glass's. Springs kept the hot anions from pairing. So fast a quench leaves more disorder than a real glass has, and the composition may really crystallise or unmix. VASP then calculated the cells in r²SCAN+rVV10 at one k-point, without spin. A cell counts as relaxed if no force is over 0.15 eV/Å. A learned potential proposes how the ions follow a strain or a field, and directions in which it slides are pinned. That can leave one cell's modulus a fifth too high. The moduli are Voigt's averages, an upper bound. Neighbours are counted within 1.32 times the cation's usual distance to its three nearest anions, and their means are over the cations. The mean bond length averages each kind of bond's median. The formation energy is from the elements' crystals and molecules, whose runs had their own cutoff and k-meshes, with no correction. The electrons' responses are plain r²SCAN's. The spectrum is of independent electrons on a finer mesh, with the empty bands raised by HSE06's shift. Tauc's line is fitted where α is 30,000 to 200,000 per cm, and no gap is given where it ends well below the cells' lowest transitions. The index is at 633 nm, from ε∞ in a finite field, with that spectrum's dispersion.", "check_against_measurements": {"summary": "Against measurements on dense films and bulk glasses of oxides and oxynitrides, this method's mean error, and its root-mean-square error in a change, were: density 1% low and 5% (45 cases); Young's modulus 18% low and 21% (29 cases); index 1% high and 3% (34 cases); dielectric constant κ 3% low and 37% (76 cases); Tauc gap 13% low and 23% (31 cases, and 1 with no value). Over amorphous materials of all sorts, they were 1% high and 2% for 50 bond lengths, and 1% high and 13% for 53 coordination numbers. No formation energy or thermal conductivity was compared.", "properties": {"density": {"bar": "met", "least_change_taken_as_resolved": "12%"}, "Young's modulus": {"bar": "missed, with an error in a change of 21% (23% among films), against a bar of 11% and 64% for predicting no change", "least_change_taken_as_resolved": "26%"}, "refractive index": {"bar": "missed, with an error in a change of 4.1% among films, against a bar of 3.5% and 19% for predicting no change", "least_change_taken_as_resolved": "7%"}, "dielectric constant κ": {"bar": "missed, with an error in a change of 37% (45% among films), against a bar of 15% and 90% for predicting no change", "least_change_taken_as_resolved": "57%"}, "mean bond length": {"bar": "missed, with an error in a change of 2.7% among films, against a bar of 2% and 22% for predicting no change", "least_change_taken_as_resolved": "4%"}, "mean coordination number": {"bar": "missed, with an error in a change of 13% (15% among films), against a bar of 10% and 69% for predicting no change", "least_change_taken_as_resolved": "17%"}}}, "atoms_in_the_cell": {"Ga": 10, "O": 57, "Sn": 5, "Zn": 32}, "density_g_per_cm3": 5.794, "youngs_modulus_gpa": 104.987, "mean_coordination": 4.553, "mean_bond_length_angstrom": 1.993, "formation_energy_ev_per_atom": -1.691, "bulk_modulus_gpa": 117.839, "shear_modulus_gpa": 38.841, "failures": [], "structure_from_the_learned_potential": {"cubic_cell_side_angstrom": 10.757, "positions_angstrom": {"Ga": [[3.967, 9.062, 3.236], [2.255, 2.305, 0.796], [8.42, 3.701, 0.897], [1.155, 8.615, 2.302], [0.229, 9.987, 7.625], [3.286, 3.265, 8.65], [1.531, 5.755, 3.182], [5.049, 6.164, 3.745], [1.538, 5.301, 10.51], [5.279, 1.096, 2.45]], "O": [[5.823, 7.418, 10.753], [1.882, 5.03, 1.579], [3.473, 8.69, 5.022], [6.083, 1.998, 9.549], [0.71, 4.497, 4.32], [7.14, 2.46, 1.527], [6.444, 9.474, 5.124], [8.673, 7.331, 9.807], [6.025, 1.724, 4.051], [0.361, 1.74, 4.897], [1.492, 9.166, 8.708], [8.287, 2.336, 8.063], [1.294, 2.383, 2.373], [0.265, 1.0, 8.031], [9.54, 8.85, 7.694], [1.011, 10.28, 3.127], [8.06, 7.326, 2.206], [0.649, 6.832, 6.525], [9.43, 4.396, 2.284], [3.845, 0.12, 3.074], [5.591, 6.459, 5.536], [4.89, 4.227, 8.694], [3.097, 5.903, 4.309], [4.242, 9.735, 7.377], [2.78, 6.564, 10.094], [8.77, 3.215, 4.74], [9.534, 1.038, 2.798], [10.604, 3.58, 7.128], [8.973, 6.171, 5.292], [6.662, 5.172, 3.395], [3.752, 7.034, 7.215], [0.581, 7.269, 3.426], [9.159, 0.397, 10.74], [5.797, 3.838, 6.054], [2.83, 1.313, 5.762], [4.216, 10.17, 10.252], [6.754, 10.182, 9.302], [2.775, 3.983, 7.013], [4.187, 2.348, 1.257], [0.0, 8.887, 0.938], [3.274, 1.435, 8.677], [9.118, 8.995, 4.318], [0.115, 5.65, 9.429], [0.774, 9.779, 5.865], [1.307, 0.886, 0.111], [5.406, 7.924, 3.093], [6.955, 7.904, 7.278], [5.795, 1.359, 6.977], [2.21, 3.564, 10.147], [4.606, 5.629, 1.929], [2.908, 8.253, 1.956], [7.631, 5.021, 8.066], [8.761, 0.386, 5.848], [9.644, 3.228, 10.39], [3.543, 3.069, 3.924], [6.434, 10.397, 1.869], [7.034, 4.76, 0.217]], "Sn": [[5.017, 0.384, 8.641], [5.185, 8.316, 6.298], [10.26, 10.689, 4.464], [10.323, 2.957, 3.43], [6.507, 3.224, 7.866]], "Zn": [[2.391, 10.519, 9.769], [5.815, 9.345, 0.242], [2.76, 10.217, 6.081], [6.534, 6.221, 1.504], [10.337, 7.672, 5.109], [3.963, 7.05, 0.73], [6.844, 0.615, 5.437], [2.377, 7.134, 5.741], [7.049, 6.195, 9.591], [6.919, 3.471, 4.225], [10.497, 1.616, 9.773], [7.39, 6.083, 6.398], [10.403, 7.237, 8.518], [4.474, 5.218, 6.914], [4.571, 2.236, 5.477], [8.552, 5.807, 3.433], [9.216, 7.848, 0.797], [7.189, 8.79, 3.295], [10.491, 5.1, 6.019], [2.719, 7.727, 8.641], [10.71, 0.098, 1.329], [9.61, 4.221, 8.717], [3.666, 4.044, 2.308], [7.887, 1.042, 9.464], [8.219, 9.128, 6.144], [2.488, 4.066, 5.139], [2.333, 1.31, 3.762], [1.298, 2.156, 6.768], [9.287, 2.25, 6.391], [8.025, 0.742, 1.55], [5.734, 3.214, 0.272], [7.871, 8.755, 8.84]]}}, "structure_relaxed_by_dft": {"cubic_cell_side_angstrom": 10.717, "positions_angstrom": {"Ga": [[4.027, 9.087, 3.197], [2.22, 2.324, 0.79], [8.281, 3.627, 0.936], [1.201, 8.6, 2.307], [0.202, 9.954, 7.591], [3.252, 3.251, 8.627], [1.531, 5.742, 3.173], [5.035, 6.148, 3.722], [1.513, 5.307, 10.455], [5.396, 1.186, 2.391]], "O": [[5.808, 7.38, 10.667], [1.854, 5.021, 1.562], [3.487, 8.676, 4.977], [6.049, 1.972, 9.512], [0.699, 4.497, 4.322], [6.95, 2.338, 1.509], [6.426, 9.437, 5.127], [8.651, 7.287, 9.759], [6.042, 1.733, 4.077], [0.338, 1.742, 4.912], [1.42, 9.107, 8.707], [8.25, 2.305, 8.019], [1.278, 2.396, 2.382], [0.239, 1.012, 7.974], [9.472, 8.816, 7.64], [1.042, 10.279, 3.118], [8.064, 7.268, 2.178], [0.663, 6.813, 6.552], [9.333, 4.341, 2.286], [3.924, 0.189, 3.002], [5.594, 6.441, 5.507], [4.869, 4.202, 8.725], [3.097, 5.884, 4.296], [4.179, 9.671, 7.378], [2.762, 6.558, 10.026], [8.753, 3.229, 4.777], [9.49, 1.049, 2.777], [10.593, 3.583, 7.156], [8.955, 6.188, 5.291], [6.634, 5.135, 3.375], [3.745, 7.004, 7.181], [0.619, 7.277, 3.46], [9.141, 0.316, 10.664], [5.752, 3.828, 6.059], [2.816, 1.303, 5.72], [4.183, 10.086, 10.221], [6.715, 10.141, 9.262], [2.774, 3.971, 6.983], [4.122, 2.391, 1.192], [0.05, 8.837, 0.927], [3.237, 1.416, 8.65], [9.087, 8.969, 4.26], [0.052, 5.631, 9.429], [0.76, 9.702, 5.827], [1.285, 0.889, 0.113], [5.435, 7.898, 3.062], [6.905, 7.852, 7.295], [5.75, 1.332, 6.952], [2.125, 3.553, 10.078], [4.585, 5.625, 1.898], [2.95, 8.264, 1.928], [7.605, 4.978, 8.042], [8.75, 0.365, 5.841], [9.503, 3.148, 10.378], [3.559, 3.068, 3.901], [6.464, 10.295, 1.878], [6.96, 4.718, 0.209]], "Sn": [[4.978, 0.363, 8.621], [5.169, 8.285, 6.282], [10.222, 10.658, 4.437], [10.281, 2.956, 3.437], [6.476, 3.192, 7.843]], "Zn": [[2.358, 10.445, 9.769], [5.81, 9.3, 0.249], [2.734, 10.171, 6.044], [6.511, 6.211, 1.487], [10.328, 7.686, 5.129], [3.951, 7.042, 0.694], [6.849, 0.614, 5.436], [2.37, 7.123, 5.718], [7.019, 6.177, 9.533], [6.897, 3.487, 4.295], [10.459, 1.615, 9.729], [7.369, 6.061, 6.386], [10.396, 7.221, 8.464], [4.466, 5.209, 6.903], [4.558, 2.197, 5.448], [8.52, 5.79, 3.442], [9.236, 7.777, 0.776], [7.216, 8.77, 3.254], [10.444, 5.089, 6.036], [2.757, 7.771, 8.6], [10.677, 0.084, 1.323], [9.531, 4.209, 8.724], [3.659, 4.044, 2.287], [7.864, 1.029, 9.423], [8.177, 9.065, 6.111], [2.486, 4.049, 5.113], [2.377, 1.301, 3.704], [1.318, 2.167, 6.749], [9.315, 2.219, 6.401], [8.025, 0.679, 1.502], [5.587, 3.279, 0.165], [7.847, 8.724, 8.828]]}}, "run_times": ["melt and quench on the learned potential PET-MAD-S 1.6 (with VASP's single points, to correct its pressure), 6 runs (95 to 104 atoms): 2,705 to 4,259 s each on 16 vCPUs (AMD EPYC, Intel Xeon).", "r²SCAN+rVV10 relaxation in VASP, 6 runs (95 to 104 atoms): 753 to 2,864 s each on 16 vCPUs (AMD EPYC, Intel Xeon).", "r²SCAN response to a field in VASP, 4 runs (97 to 104 atoms): 2,752 to 4,043 s each on 16 vCPUs (AMD EPYC).", "r²SCAN response to a field in VASP (again, by damped steps, as the Born charges had missed their sum rule), 2 runs (104 atoms): 3,910 to 8,312 s each on 16 vCPUs (AMD EPYC, Intel Xeon).", "r²SCAN+rVV10 force constants in VASP, 4 runs (97 to 104 atoms): 1,787 to 2,264 s each on 16 vCPUs (AMD EPYC, Intel Xeon).", "r²SCAN+rVV10 elastic constants in VASP, 6 runs (95 to 104 atoms): 2,384 to 3,729 s each on 16 vCPUs (AMD EPYC, Intel Xeon).", "HSE06 levels in VASP, 4 runs (97 to 104 atoms): 438 to 676 s each on 16 vCPUs (AMD EPYC, Intel Xeon).", "r²SCAN optical spectrum in VASP, 4 runs (97 to 104 atoms): 1,914 to 2,560 s each on 16 vCPUs (AMD EPYC, Intel Xeon)."]}